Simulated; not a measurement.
{"formula": "C30H28CuN8O6S2", "space_group": "P-1", "property": "electric field gradients and quadrupole couplings", "method": {"name": "r²SCAN+rVV10", "program": "dft", "known_error": "In our tests on 74 crystals, none a known magnet or with a U, 83 quadrupole couplings lay typically 10% from the measured ones, but small ones can be far off, and in four salts with nearly degenerate d orbitals Fe's Mössbauer splittings were mostly 1.6 to 3 times too large."}, "notes": ["The gradients are for atoms at rest. Vzz is the tensor's principal value of largest size. A coupling is the size of eQVzz/h, for the isotope's tabulated quadrupole moment Q (Stone, IAEA, INDC(NDS)-0833, 2021). A site's number counts its element's sites in the structure's order.", "The gradients are those of the magnetic state, whose order, uneven filling of the orbitals or slight distortion can give a site a gradient or an asymmetry that the structure's symmetry forbids. Where it makes a site's atoms differ, the largest is given. An NQR line leaves out the hyperfine field of that order, which would split it.", "Our tests had no ²H, and no ¹⁴N in a molecule. Where water or a CH₃, NH₃ or NH₄ group turns, a measured coupling is an average, and can be far smaller.", "The remaining notes are on the crystal's structure and ground state.", "Without a U, the gap in r²SCAN+rVV10 of a compound with moments on an open d shell can be several times too narrow.", "r²SCAN+rVV10 can choose the wrong magnetic order, or give one to a crystal that really has none."], "caution": "Some of these results are doubtful; see the notes after them.", "values": {"sites": {"Cu": {"Vzz_1e21_V_per_m2": -11.4, "asymmetry": 0.34, "Vzz_axis": "at 89° to its shortest bond (to N)", "isotope": "63Cu", "quadrupole_coupling_size_MHz": 60.7, "highest_NQR_line_MHz": 30.9}, "C1": {"Vzz_1e21_V_per_m2": 3.39, "asymmetry": 0.84}, "C2": {"Vzz_1e21_V_per_m2": 3.18, "asymmetry": 0.28}, "C3": {"Vzz_1e21_V_per_m2": 3.32, "asymmetry": 0.25}, "C4": {"Vzz_1e21_V_per_m2": -0.65, "asymmetry": 0.97}, "C5": {"Vzz_1e21_V_per_m2": 2.8, "asymmetry": 0.07}, "C6": {"Vzz_1e21_V_per_m2": 3.15, "asymmetry": 0.08}, "C7": {"Vzz_1e21_V_per_m2": 3.73, "asymmetry": 0.02}, "C8": {"Vzz_1e21_V_per_m2": 3.0, "asymmetry": 0.08}, "C9": {"Vzz_1e21_V_per_m2": -3.05, "asymmetry": 0.8}, "C10": {"Vzz_1e21_V_per_m2": 3.29, "asymmetry": 0.28}, "C11": {"Vzz_1e21_V_per_m2": 3.8, "asymmetry": 0.07}, "C12": {"Vzz_1e21_V_per_m2": 3.42, "asymmetry": 0.79}, "C13": {"Vzz_1e21_V_per_m2": -3.29, "asymmetry": 0.08}, "C14": {"Vzz_1e21_V_per_m2": 3.18, "asymmetry": 0.27}, "C15": {"Vzz_1e21_V_per_m2": 2.42, "asymmetry": 0.35}, "O1": {"Vzz_1e21_V_per_m2": -14.6, "asymmetry": 0.4, "isotope": "17O", "quadrupole_coupling_size_MHz": 9.02, "highest_NQR_line_MHz": 2.63}, "O2": {"Vzz_1e21_V_per_m2": -22.0, "asymmetry": 0.68, "isotope": "17O", "quadrupole_coupling_size_MHz": 13.6, "highest_NQR_line_MHz": 3.8}, "O3": {"Vzz_1e21_V_per_m2": -22.1, "asymmetry": 0.68, "isotope": "17O", "quadrupole_coupling_size_MHz": 13.7, "highest_NQR_line_MHz": 3.82}, "N1": {"Vzz_1e21_V_per_m2": -5.95, "asymmetry": 0.18, "isotope": "14N", "quadrupole_coupling_size_MHz": 2.94, "highest_NQR_line_MHz": 2.34}, "N2": {"Vzz_1e21_V_per_m2": -2.14, "asymmetry": 0.13, "isotope": "14N", "quadrupole_coupling_size_MHz": 1.06, "highest_NQR_line_MHz": 0.827}, "N3": {"Vzz_1e21_V_per_m2": -7.08, "asymmetry": 0.19, "isotope": "14N", "quadrupole_coupling_size_MHz": 3.5, "highest_NQR_line_MHz": 2.79}, "N4": {"Vzz_1e21_V_per_m2": -2.68, "asymmetry": 0.09, "isotope": "14N", "quadrupole_coupling_size_MHz": 1.33, "highest_NQR_line_MHz": 1.03}, "H1": {"Vzz_1e21_V_per_m2": 2.9, "asymmetry": 0.06, "isotope": "2H", "quadrupole_coupling_size_MHz": 0.2, "highest_NQR_line_MHz": 0.153}, "H2": {"Vzz_1e21_V_per_m2": 2.73, "asymmetry": 0.03, "isotope": "2H", "quadrupole_coupling_size_MHz": 0.189, "highest_NQR_line_MHz": 0.143}, "H3": {"Vzz_1e21_V_per_m2": 2.77, "asymmetry": 0.05, "isotope": "2H", "quadrupole_coupling_size_MHz": 0.191, "highest_NQR_line_MHz": 0.146}, "H4": {"Vzz_1e21_V_per_m2": 2.89, "asymmetry": 0.04, "isotope": "2H", "quadrupole_coupling_size_MHz": 0.2, "highest_NQR_line_MHz": 0.152}, "H5": {"Vzz_1e21_V_per_m2": 2.73, "asymmetry": 0.05, "isotope": "2H", "quadrupole_coupling_size_MHz": 0.188, "highest_NQR_line_MHz": 0.144}, "H6": {"Vzz_1e21_V_per_m2": 2.81, "asymmetry": 0.06, "isotope": "2H", "quadrupole_coupling_size_MHz": 0.194, "highest_NQR_line_MHz": 0.149}, "H7": {"Vzz_1e21_V_per_m2": 2.8, "asymmetry": 0.06, "isotope": "2H", "quadrupole_coupling_size_MHz": 0.193, "highest_NQR_line_MHz": 0.148}, "H8": {"Vzz_1e21_V_per_m2": 2.72, "asymmetry": 0.03, "isotope": "2H", "quadrupole_coupling_size_MHz": 0.188, "highest_NQR_line_MHz": 0.142}, "H9": {"Vzz_1e21_V_per_m2": 2.82, "asymmetry": 0.06, "isotope": "2H", "quadrupole_coupling_size_MHz": 0.195, "highest_NQR_line_MHz": 0.149}, "H10": {"Vzz_1e21_V_per_m2": 2.85, "asymmetry": 0.06, "isotope": "2H", "quadrupole_coupling_size_MHz": 0.197, "highest_NQR_line_MHz": 0.15}, "H11": {"Vzz_1e21_V_per_m2": 3.55, "asymmetry": 0.2, "isotope": "2H", "quadrupole_coupling_size_MHz": 0.245, "highest_NQR_line_MHz": 0.196}, "H12": {"Vzz_1e21_V_per_m2": 2.74, "asymmetry": 0.06, "isotope": "2H", "quadrupole_coupling_size_MHz": 0.189, "highest_NQR_line_MHz": 0.145}, "H13": {"Vzz_1e21_V_per_m2": 2.82, "asymmetry": 0.05, "isotope": "2H", "quadrupole_coupling_size_MHz": 0.195, "highest_NQR_line_MHz": 0.148}, "H14": {"Vzz_1e21_V_per_m2": 2.81, "asymmetry": 0.05, "isotope": "2H", "quadrupole_coupling_size_MHz": 0.195, "highest_NQR_line_MHz": 0.148}, "S": {"Vzz_1e21_V_per_m2": 20.5, "asymmetry": 0.07, "isotope": "33S", "quadrupole_coupling_size_MHz": 34.3, "highest_NQR_line_MHz": 17.2}}}, "structure": {"cell": {"a": 7.052, "b": 9.852, "c": 12.492, "alpha": 101.95, "beta": 106.86, "gamma": 106.79}, "sites": [["Cu", "1a", 0, 0, 0], ["C", "2i", 0.0098, 0.9836, 0.2335], ["C", "2i", 0.0237, 0.3352, 0.5238], ["C", "2i", 0.0128, 0.6548, 0.1295], ["C", "2i", 0.0373, 0.5014, 0.9487], ["C", "2i", 0.071, 0.0528, 0.683], ["C", "2i", 0.0761, 0.7057, 0.7173], ["C", "2i", 0.1357, 0.3561, 0.3612], ["C", "2i", 0.1854, 0.3757, 0.4812], ["C", "2i", 0.1862, 0.729, 0.5566], ["C", "2i", 0.2398, 0.7507, 0.6767], ["C", "2i", 0.2903, 0.106, 0.7118], ["C", "2i", 0.3283, 0.0814, 0.9028], ["C", "2i", 0.3435, 0.3121, 0.1403], ["C", "2i", 0.3405, 0.8318, 0.1316], ["C", "2i", 0.4219, 0.1178, 0.8237], ["O", "2i", 0.2468, 0.8726, 0.0516], ["O", "2i", 0.3205, 0.7129, 0.4089], ["O", "2i", 0.47, 0.1304, 0.4181], ["N", "2i", 0.118, 0.0339, 0.8753], ["N", "2i", 0.2236, 0.1876, 0.1125], ["N", "2i", 0.2414, 0.7406, 0.1808], ["N", "2i", 0.3571, 0.7737, 0.5131], ["H", "2i", 0.0393, 0.9622, 0.4035], ["H", "2i", 0.0375, 0.4386, 0.1037], ["H", "2i", 0.0459, 0.3509, 0.7991], ["H", "2i", 0.0586, 0.3533, 0.617], ["H", "2i", 0.0629, 0.2854, 0.922], ["H", "2i", 0.1139, 0.7207, 0.8105], ["H", "2i", 0.1793, 0.0274, 0.2525], ["H", "2i", 0.2103, 0.5605, 0.9808], ["H", "2i", 0.2624, 0.3898, 0.3284], ["H", "2i", 0.35, 0.4235, 0.5428], ["H", "2i", 0.3299, 0.7018, 0.2368], ["H", "2i", 0.3572, 0.1341, 0.6474], ["H", "2i", 0.4058, 0.7996, 0.7356], ["H", "2i", 0.4254, 0.0918, 0.9909], ["S", "2i", 0.4884, 0.5182, 0.8176]], "relaxed_in": "r²SCAN+rVV10", "starting_structure": "a measured one from the Crystallography Open Database"}, "ground_state": {"method": "r²SCAN+rVV10", "program": "dft", "energy_above_hull_meV_per_atom": 301, "magnetic_order": "ferromagnetic", "kind_of_order_is_decided_in_this_method": false}, "notes_on_the_results": {"notes": ["By Löwdin's projections, Cu's d orbitals hold 9.28 electrons, and dxy + dx²−y² − (dxz + dyz)/2 − dz² is −0.60, with z along the axis of Vzz. These counts move charge from anions to cations, so they compare only between sites with like neighbours, and to about 0.03 electron. A positive imbalance makes Vzz more positive, but uneven p orbitals, which aren't counted, often outweigh it.", "Where the asymmetry is near 1, Vzz's sign and axis say little.", "The remaining notes are on the crystal's structure and ground state.", "The crystal's relaxation moved far from the starting structure.", "Its volume ends 7% smaller than in the measured structure from which it began. The calculation leaves out thermal and zero-point expansion.", "The magnetic order is undecided, since the lowest states are too close to rank with confidence. The spins lie 7.1 Å or more apart and hardly couple, so they would be paramagnetic at all but the lowest temperatures."]}, "run_times": {"this_property": ["r²SCAN+rVV10 single point with electric field gradients (75 atoms, 64 k-points, spin-polarised): 2.4 min on 16 vCPUs (AMD EPYC).", "r²SCAN+rVV10 single point (75 atoms, 64 k-points, spin-polarised): 3.5 min on 16 vCPUs (AMD EPYC).", "Together these used 95 vCPU-minutes."]}}